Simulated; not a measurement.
{"formula": "MgScVS4", "space_group": "Imma", "property": "relaxed structure and formation energy", "method": {"name": "r²SCAN", "program": "dft", "known_error": "On compounds other than oxides and halides in our tests, it missed measured formation enthalpies by 0.06 eV per atom and volumes by 1.6% on average. Its competing phases and elements may have used any of our builds. Put on one zero, their energies agreed within 0.13 meV per atom in nine of ten, but about one magnetic run in fifty ended in another state."}, "notes": ["A learned potential took the relaxation's first steps, and DFT finished it. No distortion of lower symmetry was looked for, except any that an order of spins or orbitals brings, so the crystal may be unstable against one.", "The hull is built from a list of measured and predicted phases of these elements, in the same method. Most of those were relaxed by a learned potential and then loosely by DFT, which in a few left the potential's cell as it was.", "In our tests the cohesive energies of 22 transition metals missed by 0.4 eV per atom on average, and a compound carries its elements' errors in proportion.", "A label such as S1 counts that element's sites, in the structure's order.", "Our list of phases has no other structure of this formula, so none was compared.", "The relaxed crystal is itself among the listed phases, one from the Materials Project.", "Its gap is called direct or indirect in the zone of the magnetic cell, which is twice as large as the crystal's primitive cell and folds its bands.", "r²SCAN can choose the wrong magnetic order, or give one to a crystal that really has none."], "caution": "Some of these results are doubtful; see the notes after them.", "structure": {"cell": {"a": 7.425, "b": 7.45, "c": 10.346}, "sites": [["Mg", "4e", 0, 0.25, 0.6261], ["Sc", "4a", 0, 0, 0], ["V", "4c", 0.25, 0.25, 0.25], ["S", "8h", 0, 0.0276, 0.2478], ["S", "8i", 0.2372, 0.25, 0.0132]], "relaxed_in": "r²SCAN", "before_relaxation": {"source": "a calculated one from the Alexandria database", "space_group": "Imma", "cell": {"a": 7.398, "b": 7.459, "c": 10.383}, "sites": [["Mg", "4e", 0, 0.25, 0.6269], ["Sc", "4a", 0, 0, 0], ["V", "4c", 0.25, 0.25, 0.25], ["S", "8h", 0, 0.0301, 0.2483], ["S", "8i", 0.2375, 0.25, 0.0129]]}}, "values": {"formation_energy_eV_per_atom": -1.67, "energy_above_hull_meV_per_atom": 42, "cohesive_energy_eV_per_atom": 4.85, "band_gap_eV": 0.46, "gap_is_direct": false, "least_direct_gap_eV": 0.49, "density_g_per_cm3": 2.88, "volume_Å3_per_atom": 20.44, "magnetic_order": "antiferromagnetic", "kind_of_order_is_decided_in_this_method": true, "net_moment_μB_per_formula_unit": 0.0, "dimensions_of_bonding": 3, "is_polar": false, "nearest_neighbours_Å": {"Mg–S": 2.43, "V–S": 2.45, "Sc–S": 2.57}, "neighbours": {"Mg": "4 S (2 at 2.43 and 2 at 2.45 Å) [MgS₄ tetrahedron, angles 107 to 115°]", "Sc": "6 S at 2.57 Å [ScS₆ octahedron, angles 84 to 96°]", "V": "6 S (2 at 2.45 and 4 at 2.49 Å) [VS₆ octahedron, angles 84 to 96°]", "S1": "1 Mg at 2.45 Å, 2 V at 2.49 Å and 1 Sc at 2.57 Å", "S2": "1 Mg at 2.43 Å, 1 V at 2.45 Å and 2 Sc at 2.57 Å"}, "shortest_distances_of_other_pairs_Å": {"Sc–V": 3.69, "V–V": 3.71, "Sc–Sc": 3.73}, "lowest_mixture_of_other_formulas": [{"formula": "MgSc2S4", "space_group": "Fd-3m", "share_of_atoms": 0.5, "formation_energy_eV_per_atom": -2.062, "structure_is_from": "the Materials Project"}, {"formula": "V5S8", "space_group": "C2/m", "share_of_atoms": 0.232, "formation_energy_eV_per_atom": -1.2, "structure_is_from": "the Materials Project"}, {"formula": "MgS", "space_group": "Fm-3m", "share_of_atoms": 0.143, "formation_energy_eV_per_atom": -1.677, "structure_is_from": "the Materials Project"}, {"formula": "V3S4", "space_group": "C2/m", "share_of_atoms": 0.125, "formation_energy_eV_per_atom": -1.304, "structure_is_from": "the Materials Project"}], "energy_above_that_mixture_meV_per_atom": 42}, "notes_on_the_results": {"notes": ["Through its 4 S, Mg shares corners with 6 Sc and 6 V. Through its 6 S, Sc shares edges with 2 Sc and 4 V, and corners with 6 Mg. Through its 6 S, V shares edges with 4 Sc and 2 V, and corners with 6 Mg.", "The formation energy is relative to hcp Mg, hcp Sc (ferromagnetic in r²SCAN, unlike the real metal; the moments lower that metal by about 40 meV per Sc atom), bcc V and orthorhombic S₈.", "In its magnetic order, a distortion strains the crystal by up to 0.9% and shifts atoms by up to 0.03 Å, which is averaged out in the structure that is given. Before that averaging, V has 6 S at 2.45 to 2.52 Å.", "Without a U, the gap in r²SCAN of a compound with moments on an open d shell can be several times too narrow."]}, "run_times": {"relaxation_and_ground_state": ["The learned potential PET-OMat, first guess at the structure, which DFT may not use (14 atoms): 8 s on 4 vCPUs (Intel Xeon).", "r²SCAN single point, 2 runs (14 atoms): 10 s (5×5×5 k-mesh, light settings) and 16 s (45 k-points, spin-polarised) on 4 vCPUs (AMD EPYC).", "r²SCAN single point, 17 runs (spin-polarised): from 7 s (14 atoms, 5×5×5 k-mesh, light settings) to 97 s (28 atoms, 192 k-points) on 16 vCPUs (AMD EPYC), summing to 8.4 min.", "r²SCAN relaxation, 5 runs (spin-polarised): from 17 s (14 atoms, 5×5×5 k-mesh, 5 steps) to 1.9 min (28 atoms, 192 k-points, 2 steps) on 16 vCPUs (AMD EPYC), summing to 5.2 min.", "r²SCAN single point with band energies, 3 runs (28 atoms, 192 k-points, spin-polarised): from 1.8 min (bands at 15 k-points) to 2.2 min (bands at 37 k-points) on 16 vCPUs (AMD EPYC), summing to 5.9 min.", "Together these used 5.2 vCPU-hours."]}}